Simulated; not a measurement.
{"formula": "PaGeO4F", "space_group": "C2/m", "property": "refractive index and optical absorption", "method": {"name": "r²SCAN by independent particles, moved to HSE06's gap, without excitons, local fields, phonons or spin–orbit coupling", "program": "dft", "known_error": "In our tests on 54 crystals with direct gaps over 1.2 eV, it missed the refractive index measured below the gap by 3% on average, while Abbe numbers were about a quarter too high, and absorption near the edge was often only half the measured."}, "notes": ["If p, d or f levels of Pa form a band edge, spin–orbit coupling mixes them, which can brighten a weak or forbidden transition, though not one that parity forbids, and can shrink the spread between polarisations. r²SCAN misplaces the f levels of Pa, so the transitions from or to them are unreliable.", "The onsets share the error of HSE06's gap. In our three tests on gaps that end in an empty f level, HSE06 without spin–orbit coupling lay 0 to 1.1 eV above the measured optical gap.", "Coordinates of k are in the reciprocal axes of the conventional cell.", "The remaining notes are on the crystal's structure and ground state.", "Few compounds of Pa have been made, so a missing competing phase is likelier than usual.", "Where empty 5f levels set the gap, that in r²SCAN can be far narrower than a hybrid functional's, and we haven't tested it against measurement.", "With spin–orbit coupling a gap in r²SCAN is usually too narrow, so it needn't be nearer the real one than the gap without."], "caution": "Some of these results are doubtful; see the notes after them.", "values": {"refractive_index_at_long_wavelengths": 1.84, "electronic_permittivity": 3.37, "refractive_index_at_589_nm": 1.87, "refractive_index_at_589_nm_by_polarisation": {"at 7° from a": 1.85, "nearly perpendicular to the ab plane": 1.88, "along b": 1.88}, "birefringence_at_long_wavelengths": 0.022, "birefringence_at_589_nm": 0.025, "abbe_number": 33, "onset_of_direct_absorption_at_1_per_μm_eV": 4.95, "onset_above_band_gap_eV": 0.12, "onset_of_direct_absorption_at_10_per_μm_eV": 5.2, "direct_absorption_at_589_nm_per_μm": 0, "efficiency_of_an_ideal_solar_cell_0.5_μm_thick_by_direct_absorption_percent": 0.0}, "structure": {"cell": {"a": 9.343, "b": 6.971, "c": 6.815, "beta": 108.11}, "sites": [["Pa", "4i", 0.2233, 0, 0.134], ["Ge", "4i", 0.3481, 0, 0.7126], ["O", "4i", 0.2482, 0, 0.4537], ["O", "4i", 0.4588, 0, 0.2409], ["O", "8j", 0.2022, 0.3119, 0.1485], ["F", "4i", 0.0219, 0, 0.8345]], "relaxed_in": "r²SCAN", "starting_structure": "a calculated one from the Alexandria database"}, "ground_state": {"method": "r²SCAN", "program": "dft", "energy_above_hull_meV_per_atom": 31, "magnetic_order": "none"}, "notes_on_the_results": {"notes": ["Every transition is moved up by 1.42 eV, which makes the least direct gap 4.83 eV, as in HSE06. That is also its band gap.", "The transition across r²SCAN's least direct gap, at a point near k = (0, 0.1, 0), is weak: its Kane energy 2|p|²/m is 0.01 eV, as a mean over polarisations. No transition at that point up to 3.0 eV higher has a mean Kane energy of 1 eV.", "Some polarisation reaches 1 per μm at 4.91 eV, and at 5.16 eV all of them do, a spread of 0.24 eV. The first polarisation lies along b and the last along a, 90° apart.", "Up to 12 eV, the mean ε₂, smoothed by 0.1 eV, has peaks of 4.0 at 6.1 eV and 3.6 at 9.8 eV.", "Spin–orbit coupling, which is left out, narrows the least direct gap by 0.07 eV, and may move the onsets by as much."]}, "run_times": {"this_property": ["HSE06 single point with band energies (14 atoms, 30 k-points, bands at 7 k-points): 81 s on 16 vCPUs (Intel Xeon).", "r²SCAN single point with independent-particle optics (14 atoms, 84 k-points, 127 bands, k·p interpolation between the k-points): 44 s on 4 vCPUs (Intel Xeon).", "r²SCAN single point with independent-particle optics (14 atoms, 84 k-points, 1 k-point for the optics, 48 empty bands): 18 s on 4 vCPUs (Intel Xeon).", "Together these used 26 vCPU-minutes."]}}